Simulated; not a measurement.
{"series": "Guests put into the same voids of amorphous W₃₉Si₂₃N₃₈, in which only the guest changes", "guest": "Ir", "host": "amorphous W₃₉Si₂₃N₃₈", "what": "One extra Ir atom, put in turn into each cell's roomiest void and the roomiest that lies 4.5 Å or more from that, and the lowest way that was found out of the place in which it comes to rest. That can be the site of a host atom, which it has pushed away. These are single hops, often uphill or with neighbours moving too, and not a path across the film.", "method": "Plane-wave PAW DFT in our DFT code, in neutral cells at the host's own lattice, with a Gaussian smearing of 0.1 eV and no vibrational terms. r²SCAN relaxed the atoms to about 0.025 eV/Å, and ran climbing-image elastic bands to 0.06, at the one k-point (¼, ¼, ¼) and without the program's default test that a top has only one unstable direction. Its energies are single points with a search for lower electronic states, on a shifted 2×2×2 mesh, with a smooth cutoff centred on 570 eV, and are extrapolated to no smearing. PBEsol and RPBE have the same structures, scaled to the host's volume in that functional, with no relaxation or search of their own, so a very low barrier can come out negative. They start from r²SCAN's state, or for a foreign guest from V to Ni afresh, with a moment on it.", "search": "The learned potential PET-MAD-S 1.6 let the guest fall, up to six times, to any lower state that it found within 2 Å or behind a barrier under 0.3 eV. It then pulled it in up to 16 directions until it rested in a well 2 Å or more away, and relaxed up to six of those paths. r²SCAN ran up to four of the lowest. From r²SCAN's start, another learned potential then made bands to up to 32 points around the guest, and r²SCAN ran up to three of the lowest. Where r²SCAN met a lower start, both searches proposed again from there, for up to six rounds in all. r²SCAN's lowest band from the last start that moves the guest 1.8 Å or more is given, with any that ends in a well preferred. In 1 of the voids a like guest's result pointed to a much lower path or site, so its path, or its whole structure with this guest in its place, was tried too, with more rounds from any lower start. ", "definitions": "The solution energy is the cell's with the guest, less the host's and that of an atom of the guest's element. Where the host relaxed to a lower state once the guest was taken out, that state is the reference (host_settled_by_eV). The barrier is the path's top over its start, and the top over the element is the sum of those two. Any settling of the glass along the path counts in its top and end. Where the guest's resting place includes the chief moves of a still lower state, which the same cell reached once a guest was taken out in another run, that one is the reference (host_settled_in_another_run_by_eV). An element's reference is its crystal, relaxed in each functional: face-centred cubic Ir. A rate is (kT/h) exp(−barrier/kT), with that prefactor assumed, for a guest that is already at the start. It ignores the hop back, and so is no rate of diffusion. Neighbours lie within 0.45 Å of the sum of the two covalent radii. Charges and volumes are Bader's, and are null where the program warned of unstable basins at or beside the guest, and for Be, whose charges proved erratic. Moments are Hirshfeld's, and in a host that is otherwise no magnet a small one on the cell alone may be an artefact. atoms_near lists those within 3.6 Å of the guest, by their x, y and z from it in Å. band is at the one k-point, and gives each image's distance of the guest from its start in Å, and its energy in eV. Of the other bands, an unfinished one was usually stopped as too high, so its top is no saddle, and one to no well ends under 0.05 eV below its top. band's_warnings are the program's own codes. estimated_change_at_a_relaxed_volume_eV comes from the pressures and the bulk modulus, and isn't included in any value.", "lab_check": "This missed its check. It rests on three loose measurements of Cu's activation energy, with a mark of 25% on average. The last probably includes the energy of solution, and our mean top over the element is 58% under it. We found no value that we could use for amorphous Ta–N, Ta–Si–N, Ti–Si–N, W–N or a carbide. In 32 scored cases in metallic glasses the same barrier was on average 53% off, and too low in all. So these single hops' barriers and rates shouldn't be taken for those of long-range diffusion. No solution energy was checked.", "known_errors": "Sites differ, so in nitrides and carbides a case's mean solution energy has a standard error of about 0.24 eV (34% of its typical size), and its mean barrier one of 0.23 eV (18%). In other hosts those are 0.16 eV (26%) and 0.18 eV (16%). A missed path leaves a barrier too high, and a missed site leaves a solution energy too high and usually its barrier too low. A settling of the glass that no run exposed counts as binding, and leaves a solution energy too low. The later rounds of the search lowered the first round's top by over 0.1 eV in 161 of 791 voids. In 5% of hops the motion across the top is chiefly the host's, so the barrier of the guest's own step may differ. In 15 cases, a search twice as hard from another seed moved 90 solution energies by a mean of 0.24 eV (31% of their mean size): 22 down and 14 up by over 0.1 eV, and at worst by 2.0. It moved 88 barriers by a mean of 0.29 eV (22% of their mean size): 22 down and 24 up by over 0.1 eV, and at worst by 2.5. It moved those 15 cases' mean barriers by a mean of 0.16 eV (12% of their mean size). Going from the one k-point to the mesh moved 1309 barriers of voids and vacancies by a mean of 0.05 eV (5% of their mean size), and a 3×3×3 mesh then moved 16 voids' barriers by a mean of 0.02 eV (1% of their mean size). VASP's r²SCAN, on the same structures, differed from 23 barriers by a mean of 0.005 eV (0.5% of their mean size). The test of a top's order left 13 voids' barriers unchanged, 12 of them in metallic glasses. Three more, in trial cells of nitrides, gave no comparison, as the repeat found a lower start. No larger cell was tried.", "the_host": {"cells": "3 periodic cells with no surface, chosen from four or five for a low energy and no strong Bragg peak, though so small a cell can be partly ordered or demixed. Learned potentials quenched them from the melt (NEP89, under 1 GPa, at about 7 and 30 K/ps), with springs to keep hot anions from pairing. The learned PET-MAD-S 1.6 annealed each briefly and kept whichever of 330 or more local disturbances, swaps of unlike atoms among them, lowered it, and r²SCAN relaxed it to about zero stress. Such a glass can still settle further, and a deposited film can be more porous, less pure or crystalline.", "atoms_in_a_cell": {"N": 43, "Si": 26, "W": 43}, "in_r²SCAN_without_spin": {"density_g_cm3": 10.99, "one_cell's_rough_bulk_modulus_GPa": 190, "states_at_the_Fermi_level_per_eV_and_atom": 0.27, "mean_Bader_charges_e": {"N": -1.89, "W": 0.91}}}, "over_the_voids": {"solution_energy_eV": {"count": 6, "mean": {"r²SCAN": 0.2, "PBEsol": 0.03, "RPBE": 0.28}, "r²SCAN's_range": [1.22], "r²SCAN's_standard_error": 0.28, "methods'_agreement_beyond_0.05_eV": {"on_each_member's_sign": {"agree": 4, "disagree": 0, "too_close_to_tell": 2}, "on_each_pair's_order": {"agree": 13, "disagree": 1, "too_close_to_tell": 1}}}, "barrier_eV": {"count": 6, "mean": {"r²SCAN": 1.87, "PBEsol": 1.89, "RPBE": 1.69}, "r²SCAN's_standard_error": 0.4, "methods'_agreement_beyond_0.05_eV": {"on_each_member's_sign": {"agree": 6, "disagree": 0}, "on_each_pair's_order": {"agree": 14, "disagree": 0, "too_close_to_tell": 1}}}, "top_over_the_element_eV": {"count": 6, "mean": {"r²SCAN": 2.06, "PBEsol": 1.92, "RPBE": 1.98}, "r²SCAN's_range": [3.3], "r²SCAN's_standard_error": 0.34, "methods'_agreement_beyond_0.05_eV": {"on_each_member's_sign": {"agree": 6, "disagree": 0}, "on_each_pair's_order": {"agree": 12, "disagree": 1, "too_close_to_tell": 2}}}}, "voids": [{"cell": 1, "solution_energy_eV": {"PBEsol": 0.39, "RPBE": 0.35}, "barrier_eV": {"PBEsol": 0.89, "RPBE": 0.72}, "top_over_the_element_eV": {"PBEsol": 1.28, "RPBE": 1.07}, "end_over_start_eV": {"r²SCAN": -1.59, "PBEsol": -1.64, "RPBE": -1.36}, "barrier_in_VASP_on_the_same_structures_eV": {"r²SCAN": 0.87}, "log10_of_the_hop's_rate_per_s": {"100 °C": {"r²SCAN": 1.2, "PBEsol": 0.9, "RPBE": 3.2, "spread": 2.3}, "400 °C": {"r²SCAN": 6.7, "PBEsol": 6.5, "RPBE": 7.8, "spread": 1.3}}, "in_r²SCAN": {"start's_distance_from_the_void_Å": 1.7, "at_the_start": {"neighbours": {"N": {"count": 2, "shortest_Å": 2.01, "mean_Å": 2.05}, "Si": {"count": 1, "shortest_Å": 2.31, "mean_Å": 2.31}, "W": {"count": 6, "shortest_Å": 2.61, "mean_Å": 2.95}}, "charge_e": -0.61, "volume_Å³": 21.0, "moment_μB": 0.0}, "host_atoms_displaced_over_1_Å_at_the_start": {"W": 1}, "rise_in_the_cell's_pressure_on_insertion_GPa": 2.54, "estimated_change_at_a_relaxed_volume_eV": {"solution_energy": -0.21, "barrier": -0.06}, "at_the_top": {"neighbours": {"N": {"count": 1, "shortest_Å": 2.56, "mean_Å": 2.56}, "Si": {"count": 1, "shortest_Å": 2.26, "mean_Å": 2.26}, "W": {"count": 6, "shortest_Å": 2.41, "mean_Å": 2.74}}, "charge_e": -1.19, "volume_Å³": 20.7, "moment_μB": 0.0, "atoms_near": "Si -0.21 0.49 -2.19; W -0.11 -2.37 -0.43; W 0.73 1.27 1.94; W -2.17 0.93 0.77; N 2.34 0.17 1.02; N 0.64 -1.15 -2.24; W -0.23 2.69 -0.76; N -2.90 -0.88 0.58; W -0.25 -1.58 2.65; W 2.21 -2.01 1.10; N -1.07 -2.94 1.33; N -1.81 0.46 -2.89"}, "moving_most_across_the_top": "the guest", "at_the_end": {"neighbours": {"N": {"count": 1, "shortest_Å": 2.04, "mean_Å": 2.04}, "Si": {"count": 2, "shortest_Å": 2.34, "mean_Å": 2.46}, "W": {"count": 7, "shortest_Å": 2.52, "mean_Å": 2.83}}, "charge_e": -1.14, "volume_Å³": 19.8, "moment_μB": 0.0}, "jump_Å": 2.66, "neighbours_left_behind": 5, "other_atoms_that_moved_over_1_Å": ["W 1.3", "W 1.1"], "band": [[0.0, 0.0], [0.1, 0.5], [0.4, 0.56], [0.6, 0.5], [0.4, 0.47], [0.8, 0.78], [1.0, 0.8], [1.5, 0.88], [2.1, 0.25], [2.5, -0.91], [2.7, -1.45]], "other_bands'_tops_eV": ["1.08", "1.35 (unfinished)", "1.64 (unfinished)", "1.65 (unfinished)", "1.96 (unfinished)", "2.35 (unfinished)"], "moved_with_spin": false, "rise_in_the_cell's_pressure_from_start_to_top_GPa": 0.41}}, {"cell": 1, "took_the_site_of_a_host_atom": "Si", "solution_energy_eV": {"PBEsol": -0.76, "RPBE": -0.59}, "barrier_eV": {"PBEsol": 3.61, "RPBE": 3.44}, "end_over_start_eV": {"PBEsol": 2.62, "RPBE": 2.71}, "log10_of_the_hop's_rate_per_s": {"100 °C": {"r²SCAN": -37.3, "PBEsol": -35.9, "RPBE": -33.5, "spread": 3.8}, "400 °C": {"r²SCAN": -14.7, "PBEsol": -13.9, "RPBE": -12.6, "spread": 2.1}}, "host_settled_in_another_run_by_eV": {"r²SCAN": 0.94}, "in_r²SCAN": {"start's_distance_from_the_void_Å": 3.3, "at_the_start": {"neighbours": {"Si": {"count": 1, "shortest_Å": 2.33, "mean_Å": 2.33}, "W": {"count": 8, "shortest_Å": 2.65, "mean_Å": 2.87}}, "charge_e": -1.2, "volume_Å³": 21.0, "moment_μB": 0.0, "cell's_moment_μB": 0.5}, "host_atoms_displaced_over_1_Å_at_the_start": {"N": 1, "Si": 1, "W": 2}, "rise_in_the_cell's_pressure_on_insertion_GPa": 1.47, "estimated_change_at_a_relaxed_volume_eV": {"solution_energy": -0.1, "barrier": -0.16}, "at_the_top": {"neighbours": {"Si": {"count": 2, "shortest_Å": 2.33, "mean_Å": 2.35}, "W": {"count": 5, "shortest_Å": 2.46, "mean_Å": 2.83}}, "charge_e": -1.48, "volume_Å³": 23.8, "moment_μB": 0.0, "atoms_near": "Si 0.89 2.00 0.80; Si 1.96 -1.23 -0.49; W -0.10 -2.31 0.84; W -0.66 0.38 -2.35; W -1.38 2.29 -0.49; W -2.03 -2.02 -1.21; N -0.60 -1.64 -2.59; N 0.00 -1.21 2.89; N 0.47 1.87 2.52; Si 0.88 0.31 3.23; W -3.22 0.31 -1.07; N 2.66 2.05 0.68"}, "moving_most_across_the_top": "the guest", "at_the_end": {"neighbours": {"Si": {"count": 2, "shortest_Å": 2.3, "mean_Å": 2.35}, "W": {"count": 7, "shortest_Å": 2.43, "mean_Å": 2.89}}, "charge_e": -1.66, "volume_Å³": 23.5, "moment_μB": 0.0}, "jump_Å": 3.14, "neighbours_left_behind": 6, "other_atoms_that_moved_over_1_Å": ["N 1.2", "W 1.1", "N 1.1"], "band": [[0.0, 0.0], [0.2, 0.63], [0.8, 1.59], [1.5, 3.23], [1.7, 3.42], [2.1, 3.73], [2.8, 3.06], [3.1, 2.83], [3.1, 2.67]], "other_bands'_tops_eV": ["4.91", "3.95 (unfinished)", "3.95 (unfinished)", "4.54 (unfinished)", "4.77 (unfinished)"], "moved_with_spin": false, "rise_in_the_cell's_pressure_from_start_to_top_GPa": 1.22}}, {"cell": 2, "solution_energy_eV": {"r²SCAN": 0.41, "PBEsol": 0.14, "RPBE": 0.51}, "barrier_eV": {"r²SCAN": 1.65, "PBEsol": 1.78, "RPBE": 1.54}, "top_over_the_element_eV": {"r²SCAN": 2.05, "PBEsol": 1.93, "RPBE": 2.05}, "end_over_start_eV": {"r²SCAN": 1.41, "PBEsol": 1.62, "RPBE": 1.38}, "log10_of_the_hop's_rate_per_s": {"100 °C": {"r²SCAN": -9.3, "PBEsol": -11.2, "RPBE": -7.9, "spread": 3.3}, "400 °C": {"r²SCAN": 0.8, "PBEsol": -0.2, "RPBE": 1.6, "spread": 1.8}}, "in_r²SCAN": {"start's_distance_from_the_void_Å": 1.9, "at_the_start": {"neighbours": {"N": {"count": 2, "shortest_Å": 2.18, "mean_Å": 2.24}, "Si": {"count": 3, "shortest_Å": 2.26, "mean_Å": 2.44}, "W": {"count": 5, "shortest_Å": 2.75, "mean_Å": 3.04}}, "charge_e": -0.81, "volume_Å³": 21.1, "moment_μB": 0.0, "atoms_near": "N -1.09 1.25 -1.40; Si -1.31 -1.60 0.92; N 1.35 0.00 -1.85; Si 1.77 0.46 1.70; Si -0.28 0.18 -2.52; W 2.50 -1.03 -0.48; N 0.36 1.44 2.34; W 1.06 -2.01 1.69; W -0.72 -2.62 -1.26; N -1.26 -1.22 -2.66; Si -0.39 0.07 3.18; W 0.07 3.00 -1.38; W 2.40 1.63 -1.59; N -0.82 3.48 0.25"}, "host_atoms_displaced_over_1_Å_at_the_start": {}, "rise_in_the_cell's_pressure_on_insertion_GPa": 0.25, "estimated_change_at_a_relaxed_volume_eV": {"solution_energy": 0.0, "barrier": -0.04}, "at_the_top": {"neighbours": {"N": {"count": 1, "shortest_Å": 2.09, "mean_Å": 2.09}, "Si": {"count": 3, "shortest_Å": 2.21, "mean_Å": 2.29}, "W": {"count": 4, "shortest_Å": 2.85, "mean_Å": 3.06}}, "charge_e": -1.3, "volume_Å³": 21.2, "moment_μB": 0.0, "atoms_near": "N -1.13 0.15 1.75; Si 1.54 -1.13 1.10; Si 1.28 1.83 -0.31; Si -0.03 1.47 1.92; N -1.63 1.97 -0.62; W -0.74 1.52 -2.29; N -1.86 -0.22 -2.22; W 1.51 0.07 -2.62; W 2.99 -0.10 -0.59; Si -1.28 -1.39 2.44; N 0.54 -1.63 -2.67; W 1.74 -2.50 -1.32; Si -2.37 2.33 0.89; W 0.36 -3.44 0.78"}, "moving_most_across_the_top": "the guest", "at_the_end": {"neighbours": {"N": {"count": 2, "shortest_Å": 2.11, "mean_Å": 2.17}, "Si": {"count": 3, "shortest_Å": 2.2, "mean_Å": 2.28}, "W": {"count": 3, "shortest_Å": 2.71, "mean_Å": 2.94}}, "charge_e": -1.27, "volume_Å³": 20.9, "moment_μB": 0.0}, "jump_Å": 2.11, "neighbours_left_behind": 7, "other_atoms_that_moved_over_1_Å": [], "band": [[0.0, 0.0], [0.4, 0.21], [0.8, 0.49], [1.1, 0.77], [1.5, 1.44], [1.9, 1.68], [2.1, 1.48]], "other_bands'_tops_eV": ["1.76", "2.04 (unfinished)", "2.04 (unfinished)", "2.15 (unfinished)", "2.18 (unfinished)"], "moved_with_spin": false, "rise_in_the_cell's_pressure_from_start_to_top_GPa": 1.06}}, {"cell": 2, "solution_energy_eV": {"r²SCAN": -0.05, "PBEsol": -0.39, "RPBE": -0.01}, "barrier_eV": {"r²SCAN": 1.47, "PBEsol": 1.58, "RPBE": 1.27}, "top_over_the_element_eV": {"r²SCAN": 1.42, "PBEsol": 1.19, "RPBE": 1.26}, "end_over_start_eV": {"r²SCAN": 0.72, "PBEsol": 0.85, "RPBE": 0.52}, "log10_of_the_hop's_rate_per_s": {"100 °C": {"r²SCAN": -7.0, "PBEsol": -8.4, "RPBE": -4.2, "spread": 4.2}, "400 °C": {"r²SCAN": 2.1, "PBEsol": 1.3, "RPBE": 3.7, "spread": 2.4}}, "in_r²SCAN": {"start's_distance_from_the_void_Å": 0.4, "at_the_start": {"neighbours": {"N": {"count": 1, "shortest_Å": 2.13, "mean_Å": 2.13}, "Si": {"count": 1, "shortest_Å": 2.69, "mean_Å": 2.69}, "W": {"count": 7, "shortest_Å": 2.61, "mean_Å": 2.81}}, "charge_e": -0.68, "volume_Å³": 19.1, "moment_μB": 0.0, "cell's_moment_μB": 0.4, "atoms_near": "N -1.51 0.77 1.28; W 0.75 -1.68 -1.86; N 0.64 -1.73 1.88; Si -1.70 0.88 -1.90; W -0.32 -0.21 2.69; W -0.32 2.38 1.35; W 0.70 1.76 -2.01; N 0.92 2.62 -0.17; W 2.01 -1.99 0.40; W 2.52 1.38 0.14; N -2.23 -0.84 -1.75; W -0.92 -2.74 1.01; N 1.44 -0.03 -2.97; Si -3.10 1.12 0.66; N 3.19 -0.28 1.22; N -2.83 1.81 -0.89"}, "host_atoms_displaced_over_1_Å_at_the_start": {}, "rise_in_the_cell's_pressure_on_insertion_GPa": 0.5, "estimated_change_at_a_relaxed_volume_eV": {"solution_energy": -0.01, "barrier": -0.06}, "at_the_top": {"neighbours": {"N": {"count": 1, "shortest_Å": 1.98, "mean_Å": 1.98}, "Si": {"count": 1, "shortest_Å": 2.83, "mean_Å": 2.83}, "W": {"count": 8, "shortest_Å": 2.45, "mean_Å": 2.97}}, "charge_e": -0.54, "volume_Å³": 19.7, "moment_μB": 0.0}, "moving_most_across_the_top": "the guest", "at_the_end": {"neighbours": {"N": {"count": 1, "shortest_Å": 1.95, "mean_Å": 1.95}, "Si": {"count": 1, "shortest_Å": 2.44, "mean_Å": 2.44}, "W": {"count": 7, "shortest_Å": 2.45, "mean_Å": 2.81}}, "charge_e": -0.83, "volume_Å³": 19.5, "moment_μB": 0.0}, "jump_Å": 2.81, "neighbours_left_behind": 7, "other_atoms_that_moved_over_1_Å": ["W 1.4"], "band": [[0.0, 0.0], [0.3, 0.36], [0.8, 0.84], [1.0, 1.03], [1.3, 1.31], [1.6, 1.39], [2.0], [2.3, 1.37], [2.6, 0.92], [2.8, 0.79]], "other_bands'_tops_eV": ["3.05 (unfinished)", "3.52 (unfinished)", "3.72 (unfinished)"], "moved_with_spin": false, "rise_in_the_cell's_pressure_from_start_to_top_GPa": 1.09}}, {"cell": 3, "solution_energy_eV": {"r²SCAN": 1.22, "PBEsol": 1.04, "RPBE": 1.4}, "barrier_eV": {"r²SCAN": 2.08, "PBEsol": 1.93, "RPBE": 1.91}, "top_over_the_element_eV": {"r²SCAN": 3.3, "PBEsol": 2.97, "RPBE": 3.31}, "end_over_start_eV": {"r²SCAN": 1.98, "PBEsol": 1.78, "RPBE": 1.77}, "log10_of_the_hop's_rate_per_s": {"100 °C": {"r²SCAN": -15.2, "PBEsol": -13.2, "RPBE": -12.9, "spread": 2.3}, "400 °C": {"r²SCAN": -2.4, "PBEsol": -1.3, "RPBE": -1.2, "spread": 1.2}}, "in_r²SCAN": {"start's_distance_from_the_void_Å": 2.3, "at_the_start": {"neighbours": {"N": {"count": 2, "shortest_Å": 1.99, "mean_Å": 2.04}, "Si": {"count": 3, "shortest_Å": 2.31, "mean_Å": 2.72}, "W": {"count": 4, "shortest_Å": 2.67, "mean_Å": 2.98}}, "charge_e": -0.38, "volume_Å³": 20.4, "moment_μB": 0.0, "atoms_near": "N -0.71 -0.87 -1.64; N 1.29 0.17 1.64; Si -0.96 1.96 -0.76; W 1.67 1.23 -1.69; W 0.82 2.18 1.62; Si 2.78 0.30 0.74; W -0.33 -0.08 2.90; N 0.76 -2.84 -0.26; Si -0.36 -2.53 -1.47; N 2.82 -0.73 -0.64; N -2.56 1.79 -0.06; N 2.59 1.90 0.12; N -2.18 -0.44 2.33; N -0.23 3.30 0.14; N -0.02 -2.33 2.40; Si 2.43 -2.44 -0.29; W 0.24 -0.62 -3.40"}, "host_atoms_displaced_over_1_Å_at_the_start": {"W": 1}, "rise_in_the_cell's_pressure_on_insertion_GPa": 1.03, "estimated_change_at_a_relaxed_volume_eV": {"solution_energy": -0.03, "barrier": -0.03}, "at_the_top": {"neighbours": {"N": {"count": 2, "shortest_Å": 2.11, "mean_Å": 2.15}, "Si": {"count": 2, "shortest_Å": 2.34, "mean_Å": 2.4}, "W": {"count": 4, "shortest_Å": 2.46, "mean_Å": 2.85}}, "charge_e": -0.65, "volume_Å³": 21.5, "moment_μB": 0.0}, "moving_most_across_the_top": "the guest", "at_the_end": {"neighbours": {"N": {"count": 2, "shortest_Å": 2.1, "mean_Å": 2.15}, "Si": {"count": 2, "shortest_Å": 2.4, "mean_Å": 2.41}, "W": {"count": 4, "shortest_Å": 2.43, "mean_Å": 2.65}}, "charge_e": -0.8, "volume_Å³": 20.8, "moment_μB": 0.0}, "jump_Å": 2.19, "neighbours_left_behind": 6, "other_atoms_that_moved_over_1_Å": [], "band": [[0.0, 0.0], [0.1, 0.1], [0.1, 0.58], [0.7, 1.13], [1.2, 1.64], [1.8, 1.99], [2.2, 1.88]], "other_bands'_tops_eV": ["1.99", "3.06 (unfinished)", "3.32 (unfinished)"], "moved_with_spin": false, "rise_in_the_cell's_pressure_from_start_to_top_GPa": 0.52}}, {"cell": 3, "doubts": ["Some of these results are doubtful; see the notes after them."], "solution_energy_eV": {"r²SCAN": 0.0, "PBEsol": -0.24, "RPBE": 0.05}, "barrier_eV": {"r²SCAN": 1.43, "PBEsol": 1.54, "RPBE": 1.27}, "top_over_the_element_eV": {"r²SCAN": 1.42, "PBEsol": 1.29, "RPBE": 1.32}, "end_over_start_eV": {"r²SCAN": 0.76, "PBEsol": 0.81, "RPBE": 0.59}, "log10_of_the_hop's_rate_per_s": {"100 °C": {"r²SCAN": -6.4, "PBEsol": -7.9, "RPBE": -4.3, "spread": 3.6}, "400 °C": {"r²SCAN": 2.5, "PBEsol": 1.6, "RPBE": 3.6, "spread": 2.0}}, "host_settled_by_eV": {"r²SCAN": 1.79}, "in_r²SCAN": {"start's_distance_from_the_void_Å": 0.7, "at_the_start": {"neighbours": {"N": {"count": 2, "shortest_Å": 2.06, "mean_Å": 2.1}, "Si": {"count": 4, "shortest_Å": 2.28, "mean_Å": 2.56}, "W": {"count": 4, "shortest_Å": 2.71, "mean_Å": 2.75}}, "charge_e": -1.16, "volume_Å³": 18.3, "moment_μB": 0.0, "atoms_near": "N 0.75 -0.18 1.91; N -0.87 1.82 0.70; Si 0.09 1.12 -1.98; Si -0.35 -1.97 -1.21; W -2.54 0.93 -0.21; W 1.91 -0.97 -1.70; W 2.19 -1.35 1.02; Si 0.54 2.70 0.29; W -1.09 0.76 2.44; Si -2.33 -1.25 1.10; N -1.55 -2.50 0.00; N 1.96 2.09 1.11; N 0.77 2.62 -1.42; Si 2.97 0.84 0.08; N -1.55 1.47 -2.44; N 0.66 -2.72 1.72; Si 0.22 -1.65 3.00; N -3.08 -0.53 -1.67"}, "host_atoms_displaced_over_1_Å_at_the_start": {"N": 4, "Si": 2, "W": 3}, "rise_in_the_cell's_pressure_on_insertion_GPa": 1.41, "estimated_change_at_a_relaxed_volume_eV": {"solution_energy": 0.02, "barrier": -0.02}, "at_the_top": {"neighbours": {"N": {"count": 1, "shortest_Å": 2.18, "mean_Å": 2.18}, "Si": {"count": 4, "shortest_Å": 2.29, "mean_Å": 2.52}, "W": {"count": 4, "shortest_Å": 2.61, "mean_Å": 2.94}}, "charge_e": -1.16, "volume_Å³": 19.1, "moment_μB": 0.0, "atoms_near": "N -0.72 1.49 1.42; Si -0.21 -2.27 -0.18; Si 0.03 1.51 -1.82; W 2.17 -1.18 -0.84; Si -1.83 -0.23 -1.86; W -2.47 0.75 0.73; N 0.83 2.52 -0.64; N 0.69 -0.31 2.63; Si 0.59 2.53 1.08; N -1.79 1.51 -1.58; W 2.11 -1.40 1.79; N -1.41 -2.61 1.01; N -3.06 -0.70 -0.73; Si 3.06 0.75 0.86; W -0.20 -2.10 -2.59; Si -2.26 -1.40 2.07; N 2.03 1.96 1.90; W -0.93 0.59 3.31; Si 1.58 -0.21 -3.18; W 2.70 1.81 -1.52"}, "moving_most_across_the_top": "the guest", "at_the_end": {"neighbours": {"N": {"count": 1, "shortest_Å": 2.36, "mean_Å": 2.36}, "Si": {"count": 4, "shortest_Å": 2.32, "mean_Å": 2.44}, "W": {"count": 6, "shortest_Å": 2.67, "mean_Å": 2.91}}, "charge_e": -1.45, "volume_Å³": 19.8, "moment_μB": 0.0, "cell's_moment_μB": 0.4}, "jump_Å": 3.38, "neighbours_left_behind": 7, "other_atoms_that_moved_over_1_Å": ["Si 1.8"], "band": [[0.0, 0.0], [0.2, 0.33], [0.5, 1.04], [0.9, 1.48], [1.2, 1.47], [1.7, 1.16], [1.9, 1.05], [2.3, 1.18], [2.8, 1.25], [3.4, 0.81]], "other_bands'_tops_eV": ["1.48", "1.48", "3.03", "2.29 (unfinished)", "2.83 (unfinished)"], "moved_with_spin": false, "rise_in_the_cell's_pressure_from_start_to_top_GPa": 0.68}, "notes_on_the_results": {"doubts": ["The host settled by 1.8 eV around this guest, so its cell is no longer quite the one that other guests met."]}}], "run_times": ["a search for paths on the learned potential PET-MAD-S 1.6 (113 atoms): 4,786 s on 16 vCPUs (AMD EPYC).", "r²SCAN relaxations and elastic bands in our DFT code, for a guest in a void, 18 runs (113 atoms): 31 to 96 s each on one H200.", "searches for saddles and their ends with a learned potential, and not DFT, 11 runs (113 atoms): 63 to 225 s each on one shared H100.", "a search for paths on the learned potential PET-MAD-S 1.6, 4 runs (113 atoms): 1,270 to 2,178 s each on 4 vCPUs (AMD EPYC).", "searches for lower electronic states, and single points in r²SCAN, PBEsol and RPBE, in our DFT code, 6 runs (112 to 113 atoms): 31 to 110 s each on one H200.", "r²SCAN relaxations and elastic bands in our DFT code, for a guest in a void, 4 runs (113 atoms): 31 to 74 s each on one H100.", "searches for lower electronic states, and single points in r²SCAN, PBEsol and RPBE, in our DFT code (113 atoms): 130 s on one H100.", "r²SCAN relaxation of an element's crystal in our DFT code (1 atoms): 9 s on 8 vCPUs (AMD EPYC).", "PBEsol relaxation of an element's crystal in our DFT code (1 atoms): 7 s on 8 vCPUs (AMD EPYC).", "RPBE relaxation of an element's crystal in our DFT code (1 atoms): 7 s on 8 vCPUs (AMD EPYC).", "searches for lower electronic states, and single points in r²SCAN, PBEsol and RPBE, in our DFT code, 3 runs (112 atoms): 599 to 905 s each on 16 vCPUs (AMD EPYC)."]}